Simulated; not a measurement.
{"film": "amorphous In–Ga–Zn oxide (In:Ga:Zn = 3:1:2)", "defect": "one added H", "series": "Added H atoms in amorphous In–Ga–Zn oxide (In:Ga:Zn = 3:1:2), from site to site", "method": "Plane-wave PAW DFT in our DFT code, at the one k-point (¼, ¼, ¼) and at the film's own fixed lattice. r²SCAN found the structures, with the middle of a smooth cutoff at 330 eV in the searches and then at 540 eV. HSE06, DD-PBE0 and HISS are single points at those structures, at 510 eV. DD-PBE0 has 1/ε∞ = 0.26 of exact exchange, by the film's calculated ε∞, and HISS is a double range-separated hybrid. An even number of electrons was relaxed without spin, and then tested for a lower magnetic state in r²SCAN, but in the hybrids only at saddles with a narrow gap. \"HSE06, relaxed\" is no single point, but has each structure converged again in HSE06. At each charge DFT relaxed starting structures about the site, and for a full shell that stayed there a learned potential proposed more. The lowest form at the site was taken, which needn't be the lowest in the cell. Where hops were searched, it then settled, step by step, into any lower minimum that it reaches with its electrons kept, either over less than 0.2 eV or, if that minimum is no hop away, by a way no higher than its lowest hop. Values are for the settled form unless they say otherwise. H was searched throughout one sphere, of radius 3.5 Å about an O, so its forms lie at different places. At +1 it's a hydroxyl. At −1 it was searched as H⁻ on metal, and separately as a hydroxyl beside two electrons that metals trap within 4.2 Å of the H, and a level takes the lower of those in each method unless it says otherwise. That second search mostly began by drawing two metals together as the O between them made way. It had no learned potential, hops or settling, so how fast its form arises is unknown, and charge 0 wasn't started from it. A hop moves an O or H by over 1.5 Å to another site, or changes what an H is bonded to. It keeps any trapped electrons at every minimum and saddle on its way, and in r²SCAN has a barrier back of at least 0.15 eV. Its barrier is r²SCAN's highest saddle over the start, with no zero-point energy or correction for images. Where it has several, those within 0.1 eV of that one were tested too, and some lower ones, as where its prefactor is large. Its rate adds the waiting time over any of them that lengthens the wait by a quarter or more in some method. An untested one may still be the slowest. A rate is along that one way, and counts no time in any minimum but the start. A hop's end may fall further. A single hop may be undone, so these aren't the activation energies of diffusion. Climbing-image nudged elastic bands (NEBs) ran towards the likeliest neighbouring minima. A saddle was sought at each hump, and any that converged was relaxed down both sides, until saddles, or NEBs with no hump, joined the two ends, or a few rounds had run. The lowest hops found are given, with each sort of end in turn. Rates are from harmonic transition-state theory with quantum modes and no thermal expansion, times Skodje and Truhlar's tunnelling factor for a parabolic barrier. A prefactor is one saddle's rate divided by exp(−barrier/kT), so it includes the zero-point energy, which the barrier leaves out. Every method's rate has r²SCAN's prefactor, in which any other mode within 15 cm⁻¹ of zero counts as 15. The modes are the whole cell's, at the lower cutoff. Structures and charges are r²SCAN's. In, Ga and Zn count as bonded to O within 2.65, 2.35 and 2.5 Å, and to H within 2.45, 2.2 and 2.25. A bond to O is broken or made if it passes that by 0.15 Å on both sides. Coordinates are in Å from the O, the vacant site, the H or the middle of two H.", "film's_making": "The film is modelled by 7 cubic, periodic and stoichiometric cells of 168 atoms, with no surface and no hydrogen of their own. A learned potential cooled each from a melt, at 10 K/ps from 1,900 to 700 K, at no pressure. 1 more of this film's cells was dropped for beginning to crystallise. r²SCAN relaxed the cells to zero pressure, though a cube keeps a shear stress of about 1 GPa, and aged them: it put a vacancy (neutral, and +2) or a proton at each O, or a hydride beside each metal atom, relaxed, undid that and relaxed again, and kept any form that was over 0.04 eV lower with no O–O or metal–metal bond. A wider search can still find lower ones. A sputtered or ALD film isn't made so, and its structure may differ.", "known_errors": "At 34 sites r²SCAN's search was repeated with twice the effort and another seed. Of their 50 lowest barriers, 37 stayed within 0.05 eV. The rest moved by a median of 24%, and three several-fold, mostly as the defect began in another form. At the full cutoff and with opposite finite differences, 12 hops' r²SCAN prefactors moved by 0.08 of a decade (root mean square; 20%), but the harmonic approximation itself wasn't tested. Converged again in cells eight times as large, in r²SCAN at the lower cutoff, 61 barriers moved by 0.10 eV (root mean square; 12% of their mean), and most where the defect rearranges the film widely. Nine more had saddles whose filled level lay over r²SCAN's conduction edge or within 0.3 eV of it, and at least four of those ionised. Even with their electrons kept at the defect, the nine fell by 25% on average (17% in HSE06 at those structures), and two by over 75%. At the same structures, 31 r²SCAN barriers differed in VASP by 0.05 eV (root mean square; 6%). Against the RPA at the same structures, 36 barriers of defects with H were on average 12% lower in r²SCAN, and 7 to 8% in HSE06 and DD-PBE0, while HISS's scattered by 12%. For 24 of bare vacancies, the root mean square difference was 5% in HSE06 and DD-PBE0, 10% in r²SCAN and 14% in HISS. ", "lab_check": "We found no measurement of single hops in a film, or of H⁻'s, so only H⁺'s long-range diffusion was tested. For H⁺ in crystalline In₂O₃, HSE06's diffusivity at 450 °C was 6 times the measured one, within our bar of 30 times, but its activation energy was 44% (0.21 eV) too high, which misses our bar of 25%. In amorphous InGaZnO₄, HSE06's diffusivity (a geometric mean of eight cells) was off from four measured ones by a factor of 12 (from the logarithms' root mean square), within the bar of 30, being about 12 times too low at 100 °C and 19 times too high at 400. Its activation energy was 54% (0.44 eV) over the slope through those four, which misses the bar of 25%, and the other methods' were 46 to 68% over. The search was widened after the first comparison, in which HSE06 had a factor of 14 and 61%. The four are from one study, by way of a later paper's figure, of films rich in H whose ratio we took to be 1:1:1, and don't lie on one line: deuterium's slope up to 200 °C is 0.89 eV, and H's from 300 °C is 1.29. In crystalline ZnO, where we set no bar as measured slopes disagree, HSE06's diffusivity at 300 °C was about 85 times two measured ones, which traps may lower. Models of films' anneals and transistors' drift that were built on like calculations have missed their tests against measurements.", "cell": {"atoms": "In36 Ga12 Zn24 O96", "side_Å": 13.04, "film's_density_g/cm³": 6.19}, "site": "cell 3, site 132, an O that was chosen at random, apart from its cell's others", "charges": [{"charge": "+1", "start": {"hydrogen_is": "a hydroxyl", "hydrogen": [{"nearest_O_Å": 0.998, "next_O_Å": 1.67, "between_those_O_Å": 2.67, "nearest_O's_metals": "Zn at 1.97 Å (5 O), In at 2.31 Å (5 O), In at 2.34 Å (5 O)", "Bader_charge_e": 0.6}]}, "search": "14 relaxations at neighbouring places, 31 NEBs and 38 saddles", "hops": [{"hop": "the proton moves to another O", "saddles_on_the_way": 2, "H_moves_Å": [2.25], "film's_change": {"furthest_move": "Zn by 1.01 Å", "move_over_0.5_Å": "1 Zn and 1 In", "bonds_broken": "1 In–O and 2 Zn–O", "bonds_made": "1 In–O and 1 Zn–O"}, "saddle": {"its_unstable_mode_moves_most": "H", "hydrogen": [{"nearest_O_Å": 1.215, "next_O_Å": 1.27, "between_those_O_Å": 2.49, "nearest_O's_metals": "Zn at 1.96 Å (4 O), In at 2.19 Å (5 O), In at 2.23 Å (5 O)", "Bader_charge_e": 0.6}], "atoms_within_3.5_Å_of_the_moving_H_xyz": "H 0.00 0.00 0.00; O -0.42 1.10 -0.30; O 0.51 -1.15 0.19; Zn 1.51 -0.10 1.68; In -1.84 -0.06 -1.50; O -2.35 -1.03 0.33; In 1.07 1.45 -1.92; In -0.94 -2.12 1.54; O -0.28 0.19 -2.86; Zn -1.26 2.57 0.70; O -0.02 -0.55 2.90; O 1.70 1.78 1.72; Zn 0.99 -2.75 -1.02; O 2.91 1.09 -1.07; Ga 3.26 -0.71 -0.71", "imaginary_wavenumber_cm⁻¹": 1100}, "end": {"hydrogen_is": "a hydroxyl", "hydrogen": [{"nearest_O_Å": 0.974, "next_O_Å": 2.09, "between_those_O_Å": 3.01, "nearest_O's_metals": "Zn at 2.06 Å (4 O), Zn at 2.18 Å (4 O), In at 2.24 Å (6 O)", "Bader_charge_e": 0.57}]}, "end_over_the_start_eV": {"r²SCAN": 0.17, "HSE06": 0.19, "DD-PBE0": 0.2, "HISS": 0.25, "HSE06, relaxed": 0.18}, "barrier_eV": {"r²SCAN": 0.54, "HSE06": 0.62, "DD-PBE0": 0.63, "HISS": 0.79, "HSE06, relaxed": 0.6}, "barrier's_range_across_methods": {"eV": 0.25, "percent_of_their_mean": 39}, "zero-point_change_eV": -0.16, "rates": {"100 °C": {"prefactor_THz": 13000.0, "log10_of_the_rate_per_second": {"r²SCAN": 8.8, "HSE06": 7.8, "DD-PBE0": 7.5, "HISS": 5.5, "HSE06, relaxed": 8.0}, "range_in_decades": 3.3, "H's_rate_over_D's": 4.8}, "250 °C": {"prefactor_THz": 2900.0, "log10_of_the_rate_per_second": {"r²SCAN": 10.3, "HSE06": 9.5, "DD-PBE0": 9.4, "HISS": 7.9, "HSE06, relaxed": 9.7}, "range_in_decades": 2.4, "H's_rate_over_D's": 3.0}, "400 °C": {"prefactor_THz": 1400.0, "log10_of_the_rate_per_second": {"r²SCAN": 11.1, "HSE06": 10.5, "DD-PBE0": 10.4, "HISS": 9.3, "HSE06, relaxed": 10.7}, "range_in_decades": 1.8, "H's_rate_over_D's": 2.3}}, "notes": ["Its prefactor is unusually large, as the modes are much softer at the saddle. The harmonic rate may be too high, or another of its saddles may limit it."]}, {"hop": "the proton moves to another O", "saddles_on_the_way": 1, "H_moves_Å": [2.13], "film's_change": {"furthest_move": "Zn by 0.42 Å"}, "saddle": {"its_unstable_mode_moves_most": "H", "hydrogen": [{"nearest_O_Å": 1.159, "next_O_Å": 1.3, "between_those_O_Å": 2.45, "nearest_O's_metals": "Zn at 2.00 Å (4 O), In at 2.12 Å (5 O), In at 2.23 Å (5 O)", "Bader_charge_e": 0.61}], "atoms_within_3.5_Å_of_the_moving_H_xyz": "H 0.00 0.00 0.00; O -0.36 0.19 1.08; O 0.50 -0.41 -1.13; Zn -0.93 -1.73 1.04; In 1.49 1.07 1.63; In -1.19 0.02 -2.29; Ga 1.06 -2.23 -0.99; O -2.62 -0.22 -0.68; O 0.97 -2.39 0.86; O 3.01 0.41 0.33; In -1.55 1.70 2.22; In 2.96 0.22 -1.83; O -2.18 2.70 0.43", "imaginary_wavenumber_cm⁻¹": 675}, "end": {"hydrogen_is": "a hydroxyl", "hydrogen": [{"nearest_O_Å": 0.993, "next_O_Å": 1.74, "between_those_O_Å": 2.71, "nearest_O's_metals": "Ga at 1.97 Å (4 O), In at 2.15 Å (5 O), In at 2.63 Å (6 O)", "Bader_charge_e": 0.61}]}, "end_over_the_start_eV": {"r²SCAN": 0.32, "HSE06": 0.31, "DD-PBE0": 0.31, "HISS": 0.3, "HSE06, relaxed": 0.3}, "barrier_eV": {"r²SCAN": 0.55, "HSE06": 0.57, "DD-PBE0": 0.58, "HISS": 0.61, "HSE06, relaxed": 0.56}, "barrier's_range_across_methods": {"eV": 0.06, "percent_of_their_mean": 11}, "zero-point_change_eV": -0.12, "rates": {"100 °C": {"prefactor_THz": 2200.0, "log10_of_the_rate_per_second": {"r²SCAN": 7.9, "HSE06": 7.6, "DD-PBE0": 7.5, "HISS": 7.1, "HSE06, relaxed": 7.7}, "range_in_decades": 0.9, "H's_rate_over_D's": 3.5}, "250 °C": {"prefactor_THz": 830.0, "log10_of_the_rate_per_second": {"r²SCAN": 9.6, "HSE06": 9.4, "DD-PBE0": 9.3, "HISS": 9.0, "HSE06, relaxed": 9.5}, "range_in_decades": 0.6, "H's_rate_over_D's": 2.5}, "400 °C": {"prefactor_THz": 510.0, "log10_of_the_rate_per_second": {"r²SCAN": 10.6, "HSE06": 10.4, "DD-PBE0": 10.4, "HISS": 10.1, "HSE06, relaxed": 10.5}, "range_in_decades": 0.5, "H's_rate_over_D's": 2.0}}}, {"hop": "the proton moves to another O", "saddles_on_the_way": 2, "H_moves_Å": [3.44], "film's_change": {"furthest_move": "O by 0.47 Å"}, "saddle": {"its_unstable_mode_moves_most": "H", "hydrogen": [{"nearest_O_Å": 1.119, "next_O_Å": 1.39, "between_those_O_Å": 2.41, "nearest_O's_metals": "Ga at 1.92 Å (4 O), Zn at 2.06 Å (4 O), In at 2.21 Å (5 O)", "Bader_charge_e": 0.62}], "atoms_within_3.5_Å_of_the_moving_H_xyz": "H 0.00 0.00 0.00; O 0.74 0.62 -0.56; O -0.23 -1.02 0.92; In 1.74 -1.32 -0.26; Zn 1.02 2.18 0.76; Zn -1.11 -0.08 2.32; Ga 1.01 1.23 -2.36; O 0.46 -2.66 -1.15; O 0.38 1.58 2.47; In -0.86 -3.02 0.37", "imaginary_wavenumber_cm⁻¹": 650}, "end": {"hydrogen_is": "a hydroxyl", "hydrogen": [{"nearest_O_Å": 0.972, "next_O_Å": 2.66, "between_those_O_Å": 2.92, "nearest_O's_metals": "Ga at 1.96 Å (4 O), Zn at 2.17 Å (4 O), In at 2.27 Å (5 O)", "Bader_charge_e": 0.61}]}, "end_over_the_start_eV": {"r²SCAN": 0.55, "HSE06": 0.63, "DD-PBE0": 0.64, "HISS": 0.72, "HSE06, relaxed": 0.62}, "barrier_eV": {"r²SCAN": 0.76, "HSE06": 0.83, "DD-PBE0": 0.84, "HISS": 0.96, "HSE06, relaxed": 0.82}, "barrier's_range_across_methods": {"eV": 0.2, "percent_of_their_mean": 23}, "zero-point_change_eV": -0.13, "rates": {"100 °C": {"prefactor_THz": 1000.0, "log10_of_the_rate_per_second": {"r²SCAN": 4.7, "HSE06": 3.8, "DD-PBE0": 3.6, "HISS": 2.1, "HSE06, relaxed": 4.0}, "range_in_decades": 2.7, "H's_rate_over_D's": 3.1}, "250 °C": {"prefactor_THz": 390.0, "log10_of_the_rate_per_second": {"r²SCAN": 7.2, "HSE06": 6.6, "DD-PBE0": 6.5, "HISS": 5.4, "HSE06, relaxed": 6.7}, "range_in_decades": 1.9, "H's_rate_over_D's": 2.2}, "400 °C": {"prefactor_THz": 240.0, "log10_of_the_rate_per_second": {"r²SCAN": 8.7, "HSE06": 8.2, "DD-PBE0": 8.1, "HISS": 7.2, "HSE06, relaxed": 8.3}, "range_in_decades": 1.5, "H's_rate_over_D's": 1.9}}}]}, {"charge": "−1", "start": {"hydrogen_is": "H on metal", "hydrogen": [{"nearest_O_Å": 2.586, "its_metals": "Ga at 1.56 Å (3 O), Zn at 2.13 Å (4 O)", "Bader_charge_e": -0.39}]}, "search": "41 relaxations at neighbouring places, 15 NEBs and 24 saddles", "ionising": "It can give electrons to the conduction band, as it becomes a hydroxyl. In r²SCAN the lowest such way found has its top 1.16 eV over the start. That is only an upper bound, and has no rate, since the band lies well over its true edge at this k-point.", "hops": [{"hop": "from H on metal to a hydroxyl", "saddles_on_the_way": 2, "H_moves_Å": [2.06], "film's_change": {"furthest_move": "O by 1.20 Å", "move_over_0.5_Å": "3 O", "bonds_broken": "2 In–O and 3 Zn–O", "bonds_made": "4 In–O"}, "saddle": {"its_unstable_mode_moves_most": "H", "hydrogen": [{"nearest_O_Å": 1.518, "its_metals": "Ga at 1.63 Å (3 O)", "Bader_charge_e": -0.06}], "atoms_within_3.5_Å_of_the_moving_H_xyz": "H 0.00 0.00 0.00; O -0.67 -0.83 -1.08; Ga 0.75 0.93 1.11; Zn -1.58 -1.66 0.37; Zn 1.56 0.94 -1.62; Zn 0.70 -2.11 -1.52; O -2.26 -0.22 1.56; O 2.28 -0.81 -1.46; O -0.05 2.02 -2.05; O 2.66 1.06 0.59; O 0.44 2.81 0.78; In -1.41 0.49 -2.71; In -1.38 2.82 -0.30; O 1.00 0.99 2.93; O -2.62 1.49 -1.28", "imaginary_wavenumber_cm⁻¹": 402}, "end": {"hydrogen_is": "a hydroxyl", "hydrogen": [{"nearest_O_Å": 0.995, "next_O_Å": 2.72, "between_those_O_Å": 3.13, "nearest_O's_metals": "Zn at 1.97 Å (4 O), Zn at 1.99 Å (4 O), In at 2.37 Å (6 O)", "Bader_charge_e": 0.49}], "trapped_electrons": {"of_the_highest_filled_level": "Ga with 3 O has 25% (and gains 0.92 e)"}}, "end_over_the_start_eV": {"r²SCAN": 0.03, "HSE06": 0.11, "DD-PBE0": 0.14, "HISS": 0.42, "HSE06, relaxed": 0.11}, "barrier_eV": {"r²SCAN": 0.6, "HSE06": 0.73, "DD-PBE0": 0.75, "HISS": 0.9, "HSE06, relaxed": 0.72}, "barrier's_range_across_methods": {"eV": 0.31, "percent_of_their_mean": 41}, "zero-point_change_eV": -0.08, "rates": {"100 °C": {"prefactor_THz": 440.0, "log10_of_the_rate_per_second": {"r²SCAN": 6.5, "HSE06": 4.8, "DD-PBE0": 4.6, "HISS": 2.4, "HSE06, relaxed": 4.9}, "range_in_decades": 4.1, "H's_rate_over_D's": 1.7}, "250 °C": {"prefactor_THz": 260.0, "log10_of_the_rate_per_second": {"r²SCAN": 8.6, "HSE06": 7.4, "DD-PBE0": 7.2, "HISS": 5.7, "HSE06, relaxed": 7.5}, "range_in_decades": 2.9, "H's_rate_over_D's": 1.5}, "400 °C": {"prefactor_THz": 200.0, "log10_of_the_rate_per_second": {"r²SCAN": 9.8, "HSE06": 8.9, "DD-PBE0": 8.7, "HISS": 7.5, "HSE06, relaxed": 8.9}, "range_in_decades": 2.3, "H's_rate_over_D's": 1.3}}, "notes": ["At the end, in r²SCAN, the highest filled level lies over the conduction edge or within 0.3 eV of it, so in a larger cell the band may take its electrons."]}, {"hop": "H moves among the metals", "saddles_on_the_way": 2, "H_moves_Å": [2.43], "film's_change": {"furthest_move": "O by 1.41 Å", "move_over_0.5_Å": "10 O, 1 In, 4 Zn and 1 Ga", "bonds_broken": "4 In–O and 10 Zn–O", "bonds_made": "6 In–O, 1 Ga–O and 3 Zn–O"}, "saddle": {"its_unstable_mode_moves_most": "O", "hydrogen": [{"nearest_O_Å": 2.383, "its_metals": "Zn at 1.61 Å (3 O), Zn at 1.68 Å (3 O)", "Bader_charge_e": -0.41}], "moving_O's_metals": "Ga at 1.84 Å (4 O), Zn at 1.98 Å (4 O), In at 2.39 Å (6 O), In at 2.60 Å (6 O)", "atoms_within_3.5_Å_of_the_moving_O_xyz": "O 0.00 0.00 0.00; Ga 0.85 0.27 1.61; Zn 1.49 0.00 -1.30; H 0.33 -2.10 1.07; In -1.37 0.31 -1.94; In -1.25 2.23 0.46; O 0.59 2.18 1.55; O -0.59 2.24 -1.59; O -2.69 0.96 -0.45; O 2.47 -1.59 -0.61; Zn 0.94 -2.85 -0.31; O 0.34 -0.80 -2.89; Zn -1.21 -2.38 1.42; O 2.76 0.33 1.44; O -2.05 -0.93 2.39; O 2.38 1.74 -1.47; O 0.63 -0.05 3.41", "imaginary_wavenumber_cm⁻¹": 37}, "end": {"hydrogen_is": "H on metal", "hydrogen": [{"nearest_O_Å": 2.244, "its_metals": "Zn at 1.61 Å (3 O), Zn at 1.63 Å (3 O)", "Bader_charge_e": -0.38}]}, "end_over_the_start_eV": {"r²SCAN": 0.47, "HSE06": 0.61, "DD-PBE0": 0.62, "HISS": 0.74, "HSE06, relaxed": 0.6}, "barrier_eV": {"r²SCAN": 0.63, "HSE06": 0.76, "DD-PBE0": 0.78, "HISS": 0.9, "HSE06, relaxed": 0.75}, "barrier's_range_across_methods": {"eV": 0.27, "percent_of_their_mean": 35}, "zero-point_change_eV": -0.03, "rates": {"100 °C": {"prefactor_THz": 69.0, "log10_of_the_rate_per_second": {"r²SCAN": 5.3, "HSE06": 3.5, "DD-PBE0": 3.3, "HISS": 1.7, "HSE06, relaxed": 3.7}, "range_in_decades": 3.6, "H's_rate_over_D's": 1.0}, "250 °C": {"prefactor_THz": 64.0, "log10_of_the_rate_per_second": {"r²SCAN": 7.7, "HSE06": 6.5, "DD-PBE0": 6.3, "HISS": 5.2, "HSE06, relaxed": 6.6}, "range_in_decades": 2.6, "H's_rate_over_D's": 1.0}, "400 °C": {"prefactor_THz": 62.0, "log10_of_the_rate_per_second": {"r²SCAN": 9.1, "HSE06": 8.1, "DD-PBE0": 8.0, "HISS": 7.1, "HSE06, relaxed": 8.2}, "range_in_decades": 2.0, "H's_rate_over_D's": 1.0}}}]}], "note_on_the_runs": "A run of rough relaxations has up to four, with the time of all and the steps of the longest.", "run_times": ["rough r²SCAN relaxations of a search, in our DFT code, 16 runs (169 atoms): 122 to 713 s each on 8 vCPUs (AMD EPYC).", "rough r²SCAN bands, with their saddles and descents, in our DFT code, 46 runs (169 atoms): 169 to 2,147 s each on 8 vCPUs (AMD EPYC, Intel Xeon).", "r²SCAN saddle search and single point, in our DFT code, 6 runs (169 atoms): 249 to 446 s each on 8 vCPUs (AMD EPYC, Intel Xeon).", "single points in HSE06, DD-PBE0, HISS, with the search for lower states, in our DFT code, 10 runs (169 atoms): 39 to 85 s each on one H200.", "HSE06 saddle search and single point, in our DFT code, 5 runs (169 atoms): 28 to 44 s each on one H200.", "r²SCAN relaxation and single point, in our DFT code, 5 runs (169 atoms): 205 to 291 s each on 8 vCPUs (AMD EPYC).", "HSE06 relaxation and single point, in our DFT code, 5 runs (169 atoms): 26 to 31 s each on one H200.", "the whole cell's rough r²SCAN force constants, by finite differences, in our DFT code, 6 runs (169 atoms): 192 to 238 s each on one H200.", "the whole cell's rough r²SCAN force constants, by finite differences, in our DFT code, 3 runs (169 atoms): 195 to 233 s each on one H100.", "single points in r²SCAN, HSE06, DD-PBE0, HISS, with the search for lower states, in our DFT code, 4 runs (169 atoms): 42 to 63 s each on one H100."]}